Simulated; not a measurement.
{"formula": "Nb2Fe3Ru", "space_group": "P6_3/mmc", "property": "orbital make-up of the electronic states", "method": {"name": "r²SCAN, with Löwdin's projections of the states", "program": "our DFT code", "known_error": "In our tests on 61 crystals, our DFT code and VASP agreed within 0.05 eV on a centre and 1 point on a share nine times in ten, but another choice of orbitals often changes a share by 10 to 60% of itself, and typically moves a centre by 0.1 eV, or by 0.3 for an early metal's d and 0.7 for a metal's p."}, "notes": ["Our DFT code projects the states on free atoms' orbitals, made orthogonal by Löwdin's method, and our own script averages over energy, so counts and shares are approximate.", "A shell's centre is the mean energy of the middle 80% of its filled states, over all its element's atoms, and its marks are the means around their 10% and 90% points. Its count includes its share of the bonds, so a formally empty shell has one too.", "Energies are from the Fermi level, and states are counted down to −12 eV, or −17 for Nb 4d. A shell may have gaps between its marks, so its centre is a mean and needn't be a level. Weight in a distant band can pull a mark far out, and the centre too.", "Densities of states are of both spins, and are converged to about 5%, except beside narrow peaks and in dips. Those at the Fermi level are averaged over about 0.1 eV, so beside a steep edge they take in its tail.", "The rest of the states lies in shells that aren't named, such as most elements' outer s, or in no orbital, as between the atoms. Most metals' empty p shells aren't projected on, so their neighbours' counts and shares take in part of that weight.", "The remaining notes are on the crystal's structure and ground state.", "r²SCAN puts the magnetic metals Cr, Fe and Co too low in energy beside many of their compounds, so one that has been made can seem unstable, most of all where that element is among its competing phases.", "r²SCAN can give a metal moments that are too large, or that the real one lacks, and can choose the wrong order."], "structure": {"cell": {"a": 4.896, "c": 8.168}, "sites": [["Nb", "4f", "1/3", "2/3", 0.0579], ["Fe", "6h", 0.8281, 0.6562, 0.25], ["Ru", "2a", 0, 0, 0]], "relaxed_in": "r²SCAN", "starting_structure": "a calculated one from the Alexandria database"}, "values": {"filled_shells": {"Nb 4d": {"electrons_per_atom": 4.3, "centre_eV": -2.4, "lower_mark_eV": -4.9, "upper_mark_eV": -0.5}, "Fe 3d": {"electrons_per_atom": 6.7, "centre_eV": -2.92, "lower_mark_eV": -4.8, "upper_mark_eV": -1.0}, "Ru 4d": {"electrons_per_atom": 7.3, "centre_eV": -3.19, "lower_mark_eV": -5.0, "upper_mark_eV": -1.1}}, "states_at_the_fermi_level_per_eV_per_atom": 0.97, "mean_states_per_eV_per_atom_in_ranges_from_the_fermi_level": {"−1.5 to 0 eV": 0.92, "−0.3 to 0 eV": 0.93, "0 to 0.3 eV": 1.02, "0 to 1.5 eV": 1.0}, "shares_at_the_fermi_level_percent": {"Nb 4d": 40, "Fe 3d": 35, "Ru 4d": 14, "the rest": 11}, "states_at_the_fermi_level_per_eV_per_atom_of_its_element": {"Nb 4d": 1.17, "Fe 3d": 0.67, "Ru 4d": 0.82}}, "ground_state": {"method": "r²SCAN", "program": "our DFT code", "energy_above_hull_meV_per_atom": 54, "magnetic_order": "antiferromagnetic"}, "notes_on_the_results": {"notes": ["Within 1.5 eV of the Fermi level the density of states, per eV and atom and averaged over about 0.1 eV, is highest (1.39) at −1.35 eV. Within 1.5 eV of the Fermi level it is lowest (0.57) at −0.75 eV."]}, "run_times": {"this_property": ["Our DFT code, r²SCAN single point with density of states (12 atoms, 405 k-points, 2,048-point k-mesh for the density of states, spin-polarised): 1.7 min on 16 vCPUs (AMD EPYC)."]}}